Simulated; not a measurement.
{"formula": "Cs2LiCrO4", "space_group": "Cc", "property": "a calculation that gave no result", "of": {"calculation": "magnetocrystalline anisotropy", "settings": {"functional": "r2SCAN", "self-consistent": false}}, "method": {"name": "magnetocrystalline anisotropy, for the crystal as relaxed in r²SCAN+U (U = 1 eV on Cr)", "program": "dft"}, "notes": ["The remaining notes are on the crystal's structure and ground state.", "r²SCAN+U can choose the wrong magnetic order, or give one to a crystal that really has none.", "With a U, an order of the d orbitals can distort a crystal far more than it really does."], "caution": "The crystal's structure or ground state is in some doubt; see the notes after the results.", "structure": {"cell": {"a": 6.016, "b": 12.147, "c": 8.194, "beta": 91.28}, "sites": [["Cs", "4a", 0, 0.0719, 0], ["Cs", "4a", 0.0087, 0.3933, 0.1385], ["Li", "4a", 0.0051, 0.2069, 0.4165], ["Cr", "4a", 0.0061, 0.2998, 0.6981], ["O", "4a", 0.0012, 0.3611, 0.51], ["O", "4a", 0.0099, 0.1624, 0.6494], ["O", "4a", 0.2418, 0.34, 0.7982], ["O", "4a", 0.2707, 0.1739, 0.3006]], "relaxed_in": "r²SCAN+U (U = 1 eV on Cr)", "starting_structure": "a guess, made by putting other elements into another crystal's structure, and relaxing or resizing it with learned potentials"}, "ground_state": {"method": "r²SCAN+U", "program": "dft", "energy_above_hull_meV_per_atom": 0, "magnetic_order": "ferromagnetic", "kind_of_order_is_decided_in_this_method": false}, "notes_on_the_results": {"notes": ["The anisotropy is not settled, since second variation comes out unstable, and self-consistent runs alone aren't made for an order of so low a symmetry. The finest k-mesh has 75 points, with a smearing of 0.05 eV. An unstable response may be the method's fault, or the calculated collinear order may be no minimum.", "The remaining notes are on the crystal's structure and ground state.", "The crystal's relaxation began in space group Cmc2_1 with 16 atoms in the primitive cell, and didn't keep that symmetry.", "The magnetic order is undecided, since the lowest states are too close to rank with confidence.", "In our tests on oxides of tetravalent or pentavalent Cr, so narrow a gap in r²SCAN with a U was typically a quarter of HSE06's. So it may be several times too narrow, though the only one that we could set against measurement was too wide."]}, "run_times": {"this_calculation": ["r²SCAN single point with force-theorem magnetic anisotropy, stopped by an error, 3 runs (16 atoms, 75 k-points, spin-polarised): 54 s to 1.8 min each on 16 vCPUs, summing to 3.8 min.", "r²SCAN single point (16 atoms, 75 k-points, spin-polarised): 31 s on 16 vCPUs (Intel Xeon).", "pymatgen, Ewald sums of magnetic dipoles: 1 s on 4 vCPUs (AMD EPYC).", "Together these used 69 vCPU-minutes."]}}